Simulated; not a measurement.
{"formula": "Bi2MgVO6", "space_group": "P2_1/c", "property": "electric field gradients and quadrupole couplings", "method": {"name": "r²SCAN+U (U = 1 eV on V)", "program": "dft", "known_error": "In our tests on 74 crystals, none a known magnet or with a U, 83 quadrupole couplings lay typically 10% from the measured ones, but small ones can be far off, and in four salts with nearly degenerate d orbitals Fe's Mössbauer splittings were mostly 1.6 to 3 times too large."}, "notes": ["The gradients are for atoms at rest. Vzz is the tensor's principal value of largest size. A coupling is the size of eQVzz/h, for the isotope's tabulated quadrupole moment Q (Stone, IAEA, INDC(NDS)-0833, 2021, and for Bi arXiv:2503.19488). A site's number counts its element's sites in the structure's order. The gradients are calculated with harder PAW data than usual, which can change the gradients at elements other than Bi by about a tenth.", "Spin–orbit coupling is left out, which can move the gradients at and beside Bi. In our tests it moved some heavy elements' by next to nothing, and Bi's in Bi₂Se₃ by over half.", "The gradients are those of the magnetic state, whose order, uneven filling of the orbitals or slight distortion can give a site a gradient or an asymmetry that the structure's symmetry forbids. Where it makes a site's atoms differ, the largest is given. An NQR line leaves out the hyperfine field of that order, which would split it.", "The remaining notes are on the crystal's structure and ground state.", "r²SCAN+U can choose the wrong magnetic order, or give one to a crystal that really has none.", "A U can give moments to a compound with one d electron that really has none, as it does the metal SrVO₃, and VO₂, whose ions really pair."], "caution": "Some of these results are doubtful; see the notes after them.", "values": {"sites": {"Bi": {"Vzz_1e21_V_per_m2": -15.5, "asymmetry": 0.36, "Vzz_axis": "at 50° to its shortest bond (to O)", "isotope": "209Bi", "quadrupole_coupling_size_MHz": 159, "highest_NQR_line_MHz": 26.2}, "Mg": {"Vzz_1e21_V_per_m2": 1.39, "asymmetry": 0.42, "isotope": "25Mg", "quadrupole_coupling_size_MHz": 6.69, "highest_NQR_line_MHz": 1.94}, "V": {"Vzz_1e21_V_per_m2": -1.6, "asymmetry": 0.93, "isotope": "51V", "quadrupole_coupling_size_MHz": 2.01, "highest_NQR_line_MHz": 0.391}, "O1": {"Vzz_1e21_V_per_m2": 2.83, "asymmetry": 0.6, "isotope": "17O", "quadrupole_coupling_size_MHz": 1.75, "highest_NQR_line_MHz": 0.495}, "O2": {"Vzz_1e21_V_per_m2": 1.86, "asymmetry": 0.96, "isotope": "17O", "quadrupole_coupling_size_MHz": 1.15, "highest_NQR_line_MHz": 0.307}, "O3": {"Vzz_1e21_V_per_m2": 2.15, "asymmetry": 0.42, "isotope": "17O", "quadrupole_coupling_size_MHz": 1.33, "highest_NQR_line_MHz": 0.386}}}, "structure": {"cell": {"a": 5.38, "b": 5.692, "c": 9.525, "beta": 124}, "sites": [["Bi", "4e", 0.225, 0.061, 0.7284], ["Mg", "2a", 0, 0, 0], ["V", "2d", 0.5, 0, 0.5], ["O", "4e", 0.1677, 0.0341, 0.2545], ["O", "4e", 0.2087, 0.6832, 0.0245], ["O", "4e", 0.3611, 0.2309, 0.0457]], "relaxed_in": "r²SCAN+U (U = 1 eV on V)", "starting_structure": "a calculated one from the Alexandria database"}, "ground_state": {"method": "r²SCAN+U", "program": "dft", "energy_above_hull_meV_per_atom": 54, "magnetic_order": "ferromagnetic"}, "notes_on_the_results": {"notes": ["By Löwdin's projections, Bi's p orbital along the axis of Vzz holds 0.58 electrons, and the two across it 0.53 each on average. These counts move charge from anions to cations, so they compare only between sites with like neighbours, and to about 0.03 electron. In our tests an imbalance of under 0.2 electron followed the gradient poorly.", "Where the asymmetry is near 1, Vzz's sign and axis say little.", "The remaining notes are on the crystal's structure and ground state.", "The electrons with a U may settle in several states, and this is the lowest that a search found in this cell."]}, "run_times": {"this_property": ["r²SCAN+U single point with electric field gradients (20 atoms, 192 k-points, spin-polarised, 800 eV cutoff): 65 s on 16 vCPUs (AMD EPYC).", "r²SCAN+U single point (20 atoms, 192 k-points, spin-polarised): 33 s on 16 vCPUs (AMD EPYC).", "Together these used 26 vCPU-minutes."]}}